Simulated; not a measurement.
{"series": "Scattering at one chosen face of each conductor, with one adsorbed O in the cell", "what_changes": "the conductor, and with it the face", "about": "These values are gathered from the members' own records, and the series may have further members that aren't given here. A pair of members is compared in the methods that have both. The methods disagree on it if two put it in opposite orders, each by more than any stated margin, and it's otherwise too close to tell if one is within that margin. Signs are counted likewise. A percentage is null where the mean size is within the margin. Agreement between methods doesn't show that they're right.", "quantities": [{"quantity": "the defect's cross-section, in Å²", "methods_and_checks": ["Plane-wave PAW DFT in the DFT code gave the probabilities with which the face reflects each Bloch state at the Fermi level of a half-infinite crystal into each other one. Boltzmann's equation then gave what that costs a current along the face, with the crystal's own band velocities and one mean free path for all states. Nothing is fitted. Structures were relaxed in r²SCAN (with rVV10 under a sheet), in cells about 1 nm wide, but for steps and ordered layers. A learned potential first relaxed any defects and roughness, and annealed or melted any cover that was laid at random, which may have ordered. All methods share those structures. Faces and their endings were chosen by their geometry, and not by their energies. drift_lost is 0 for a face that keeps every electron's velocity along it, and 1 for a diffuse one, and it passes 1 where electrons are turned back. One minus it is the specularity that gives a thick film the same resistivity under Fuchs' boundary condition on this crystal's own Fermi surface. That isn't the one that the free-electron formula would fit, nor the share that keeps its wavevector. The added resistivity times the thickness is for one such face on a film that is much thicker than the mean free path, and doesn't depend on that path. Both are means over the current's directions in the face, unless one is named. A point defect's cross-section is the rise in drift_lost over the flat bare face's, times the area for each defect. The atoms are frozen. Left out are roughness on scales beyond the cell, any conduction by surface states or by a covering layer itself, collisions while an electron lingers at the face, and a thin film's own quantised bands. This method missed its lab check. The main method differed from 14 measured rises in resistivity of thin single-crystal films, of 6 elemental metals, by a factor of 1.8 on average (all too low), with a guessed roughness or cover and the other face diffuse. In the one magnet it was over fourfold too low. It differed from 12 measured effects of covering or roughening a face by a factor of 2.0 on average, and on differences between one metal's covers did hardly better than predicting none. Nearly all of those measurements are from one laboratory. No compound has a firm check. Earlier calculations of scattering at faces missed too. For adsorbates in eight small cells, a cutoff of 570 eV, a thicker slab and a denser self-consistent mesh each moved drift_lost by at most 1.5%, four times the summed k-points by at most 3% (but one bare face's by 7%), and a deeper and finer relaxation by at most 6%. Cells 1.5 times as wide moved it by at most 3% for four rough faces and by +13% for an oxidised one, and raised four lone adsorbates' cross-sections by 0 to 23%. A smearing of 0.2 eV can itself change a face's reflections. Quantum wave packets, in tight-binding models fitted to DFT, were run on wide unrelaxed films 4 to 10 nm thick, with a lifetime of 15 fs. Their rise over the bulk's resistivity was the following multiple of this model's for the same finite film: 1.07 to 1.4 for rough Cu(111) and Cu(100), 1.4 to 1.6 for rough Rh(111), 1.6 to 2.4 for rough Mo(100), 0.8 to 0.9 for flat Cu(111), 1.2 to 1.3 for flat Rh(111), and 1.6 to 1.9 for flat Mo(100). On flat Cu(100) they gave a rise of 2 to 4%, where this model gives under 0.5%."], "members": [{"member": "Cu(111)", "note": "It has one in each 89 Å².", "r²SCAN": 21.8, "PBEsol": 21.8}, {"member": "Al(111)", "note": "It has one in each 111 Å².", "r²SCAN": 16.9, "PBEsol": 14.8, "LAK": 17.9}, {"member": "Al3Hf(112)", "note": "It has one in each 116 Å².", "PBEsol": 11.2, "LAK": 10.8}, {"member": "Al3Li(111)", "note": "It has one in each 111 Å².", "r²SCAN": -0.1, "PBEsol": 0.5, "LAK": 0.3}, {"member": "Al3Lu(111)", "note": "It has one in each 120 Å².", "r²SCAN": 12.2, "LAK": 12.1}, {"member": "Al3Ti(112)", "note": "It has one in each 110 Å².", "r²SCAN": 12.8, "PBEsol": 11.4, "LAK": 12.1}, {"member": "Al3Y(0001)", "note": "It has one in each 137 Å². Even the face's atoms over 4.8 Å from the defect moved by 0.17 Å rms, so its cross-section may include a change of the whole cell's reconstruction, and not be a lone defect's.", "r²SCAN": 39.6, "PBEsol": 41.8, "LAK": 38.7}, {"member": "AuAl(010)", "note": "It has one in each 160 Å². Even the face's atoms over 4.8 Å from the defect moved by 0.15 Å rms, so its cross-section may include a change of the whole cell's reconstruction, and not be a lone defect's. Its own record has a further doubt."}, {"member": "AuAl2(110)", "note": "It has one in each 153 Å². In this cell the flat bare face is reconstructed, with its outermost atoms 0.11 Å rms off the crystal's period. It may differ in another cell or when warm.", "r²SCAN": 26.4, "PBEsol": 25.5, "LAK": 26.9, "PBEsol+SOC": 28.2}, {"member": "B2-RuSi(110)", "note": "It has one in each 96 Å². Its own record has a doubt."}, {"member": "Co(0001)"}, {"member": "CoAl(110)"}, {"member": "CoSi2(111), ending in Si that lies 0.77 Å above the next layer, of Co", "note": "It has one in each 147 Å².", "r²SCAN": 42.9, "PBEsol": 41.3, "LAK": 41.7}, {"member": "Cr3Si(100), ending in Cr and Si"}, {"member": "Cu2Al3(11-20)", "note": "It has one in each 142 Å². Its own record has a doubt."}, {"member": "Cu3Al(100)", "note": "It has one in each 92 Å².", "r²SCAN": 30.8, "PBEsol": 30.9, "LAK": 30.7}, {"member": "CuAl(001), ending in Al that lies 0.22 Å above the next layer, of Al (cut 1)", "note": "It has one in each 146 Å². In this cell the flat bare face is reconstructed, with its outermost atoms 0.42 Å rms off the crystal's period. It may differ in another cell or when warm. Even the face's atoms over 4.8 Å from the defect moved by 0.28 Å rms, so its cross-section may include a change of the whole cell's reconstruction, and not be a lone defect's."}, {"member": "CuAl2(110), ending in Al that lies 1.35 Å above the next layer, of Al (cut 1)", "note": "It has one in each 163 Å².", "r²SCAN": 27.3, "PBEsol": 25.9, "LAK": 27.3}, {"member": "Ir(111)", "note": "It has one in each 102 Å².", "r²SCAN": 20.4, "PBEsol": 18.5, "LAK": 22.7, "PBEsol+SOC": 18.0}, {"member": "IrAl(110)", "note": "It has one in each 101 Å². Its own record has a doubt."}, {"member": "L12-Al3Zr(111)", "note": "It has one in each 116 Å². Its own record has a doubt."}, {"member": "Mo3Si(100), ending in Mo and Si", "note": "It has one in each 95 Å².", "r²SCAN": 23.1, "PBEsol": 23.8, "LAK": 22.5}, {"member": "Ni2Al3(11-20)", "note": "It has one in each 135 Å².", "r²SCAN": 41.2, "LAK": 42.2}, {"member": "NiAl(110)", "note": "It has one in each 93 Å².", "r²SCAN": 27.8, "PBEsol": 28.1, "LAK": 27.0}, {"member": "NiSi(010)", "note": "It has one in each 114 Å².", "r²SCAN": 36.8, "PBEsol": 35.5, "LAK": 36.1}, {"member": "NiSi2(111), ending in Si that lies 0.78 Å above the next layer, of Ni", "note": "It has one in each 151 Å².", "r²SCAN": 3.5, "PBEsol": 3.9, "LAK": 3.2}, {"member": "OsAl(110)", "note": "It has one in each 102 Å². In this cell the flat bare face is reconstructed, with its outermost atoms 0.16 Å rms off the crystal's period. It may differ in another cell or when warm.", "r²SCAN": 10.4, "PBEsol": 12.0, "LAK": 11.6, "PBEsol+SOC": 16.8}, {"member": "Pd2Si(0001), ending in Pd and Si that lies 1.75 Å above the next layer, of Pd and Si (cut 1)", "note": "It has one in each 145 Å².", "r²SCAN": 36.3, "PBEsol": 35.9}, {"member": "PdSi(010)", "note": "It has one in each 137 Å².", "r²SCAN": 37.8, "LAK": 35.8}, {"member": "Pt2Al3(01-12)", "note": "It has one in each 151 Å².", "r²SCAN": 14.0, "PBEsol": 13.8, "LAK": 13.7, "PBEsol+SOC": 13.3}, {"member": "Pt2Si(112)", "note": "It has one in each 137 Å².", "r²SCAN": 2.3, "PBEsol": 2.5, "LAK": 1.9, "PBEsol+SOC": 2.7}, {"member": "PtAl2(110)", "note": "It has one in each 148 Å².", "r²SCAN": 25.3, "PBEsol": 24.9, "LAK": 25.0, "PBEsol+SOC": 24.7}, {"member": "PtSi(010)", "note": "It has one in each 134 Å².", "r²SCAN": 53.6, "PBEsol": 52.5, "LAK": 52.6, "PBEsol+SOC": 52.5}, {"member": "Rh(111)", "note": "It has one in each 100 Å².", "r²SCAN": 15.0, "PBEsol": 15.2, "LAK": 14.8}, {"member": "Rh2Si(010)", "note": "It has one in each 80 Å². Its own record has a doubt."}, {"member": "RhAl(110)", "note": "It has one in each 100 Å². Its own record has a doubt."}, {"member": "RhSi(010)", "note": "It has one in each 141 Å².", "r²SCAN": 18.1, "PBEsol": 16.6, "LAK": 18.3}, {"member": "Ru(0001)", "note": "It has one in each 101 Å².", "r²SCAN": 40.0, "PBEsol": 39.9, "LAK": 39.9}, {"member": "Ru2Al3(110)", "note": "It has one in each 155 Å².", "r²SCAN": 51.2, "PBEsol": 49.5, "LAK": 54.7}, {"member": "RuAl(110)", "note": "It has one in each 101 Å².", "r²SCAN": 18.0, "PBEsol": 18.4, "LAK": 18.0}, {"member": "ScAl(110)", "note": "It has one in each 129 Å². In this cell the flat bare face is reconstructed, with its outermost atoms 0.30 Å rms off the crystal's period. It may differ in another cell or when warm.", "r²SCAN": 23.7, "PBEsol": 23.8, "LAK": 22.8}, {"member": "TiAl(111)", "note": "It has one in each 111 Å².", "r²SCAN": 3.9, "PBEsol": 4.4}, {"member": "TiSi2(001)", "note": "It has one in each 157 Å². In this cell the flat bare face is reconstructed, with its outermost atoms 0.16 Å rms off the crystal's period. It may differ in another cell or when warm.", "r²SCAN": 47.1, "PBEsol": 45.6, "LAK": 48.0}, {"member": "V3Si(100), ending in Si and V"}, {"member": "VSi2(0001)"}, {"member": "W(110)", "note": "It has one in each 114 Å².", "r²SCAN": 21.7, "PBEsol": 22.1, "LAK": 23.5, "PBEsol+SOC": 24.0}, {"member": "Zr3Al(111)"}]}, {"quantity": "the rise in resistivity times thickness for one defect on each nm², in µΩ cm nm", "methods_and_checks": ["Plane-wave PAW DFT in the DFT code gave the probabilities with which the face reflects each Bloch state at the Fermi level of a half-infinite crystal into each other one. Boltzmann's equation then gave what that costs a current along the face, with the crystal's own band velocities and one mean free path for all states. Nothing is fitted. Structures were relaxed in r²SCAN (with rVV10 under a sheet), in cells about 1 nm wide, but for steps and ordered layers. A learned potential first relaxed any defects and roughness, and annealed or melted any cover that was laid at random, which may have ordered. All methods share those structures. Faces and their endings were chosen by their geometry, and not by their energies. drift_lost is 0 for a face that keeps every electron's velocity along it, and 1 for a diffuse one, and it passes 1 where electrons are turned back. One minus it is the specularity that gives a thick film the same resistivity under Fuchs' boundary condition on this crystal's own Fermi surface. That isn't the one that the free-electron formula would fit, nor the share that keeps its wavevector. The added resistivity times the thickness is for one such face on a film that is much thicker than the mean free path, and doesn't depend on that path. Both are means over the current's directions in the face, unless one is named. A point defect's cross-section is the rise in drift_lost over the flat bare face's, times the area for each defect. The atoms are frozen. Left out are roughness on scales beyond the cell, any conduction by surface states or by a covering layer itself, collisions while an electron lingers at the face, and a thin film's own quantised bands. This method missed its lab check. The main method differed from 14 measured rises in resistivity of thin single-crystal films, of 6 elemental metals, by a factor of 1.8 on average (all too low), with a guessed roughness or cover and the other face diffuse. In the one magnet it was over fourfold too low. It differed from 12 measured effects of covering or roughening a face by a factor of 2.0 on average, and on differences between one metal's covers did hardly better than predicting none. Nearly all of those measurements are from one laboratory. No compound has a firm check. Earlier calculations of scattering at faces missed too. For adsorbates in eight small cells, a cutoff of 570 eV, a thicker slab and a denser self-consistent mesh each moved drift_lost by at most 1.5%, four times the summed k-points by at most 3% (but one bare face's by 7%), and a deeper and finer relaxation by at most 6%. Cells 1.5 times as wide moved it by at most 3% for four rough faces and by +13% for an oxidised one, and raised four lone adsorbates' cross-sections by 0 to 23%. A smearing of 0.2 eV can itself change a face's reflections. Quantum wave packets, in tight-binding models fitted to DFT, were run on wide unrelaxed films 4 to 10 nm thick, with a lifetime of 15 fs. Their rise over the bulk's resistivity was the following multiple of this model's for the same finite film: 1.07 to 1.4 for rough Cu(111) and Cu(100), 1.4 to 1.6 for rough Rh(111), 1.6 to 2.4 for rough Mo(100), 0.8 to 0.9 for flat Cu(111), 1.2 to 1.3 for flat Rh(111), and 1.6 to 1.9 for flat Mo(100). On flat Cu(100) they gave a rise of 2 to 4%, where this model gives under 0.5%."], "members": [{"member": "Cu(111)", "note": "It has one in each 89 Å².", "r²SCAN": 2.54, "PBEsol": 2.52, "LAK": 2.54}, {"member": "Al(111)", "note": "It has one in each 111 Å².", "r²SCAN": 1.6, "PBEsol": 1.32, "LAK": 1.73}, {"member": "Al3Hf(112)", "note": "It has one in each 116 Å².", "r²SCAN": 3.12, "LAK": 2.85}, {"member": "Al3Li(111)", "note": "It has one in each 111 Å².", "r²SCAN": -0.01, "PBEsol": 0.07, "LAK": 0.04}, {"member": "Al3Lu(111)", "note": "It has one in each 120 Å².", "r²SCAN": 2.67, "PBEsol": 2.27, "LAK": 2.68}, {"member": "Al3Ti(112)", "note": "It has one in each 110 Å².", "r²SCAN": 3.23, "PBEsol": 2.89, "LAK": 3.06}, {"member": "Al3Y(0001)", "note": "It has one in each 137 Å². Even the face's atoms over 4.8 Å from the defect moved by 0.17 Å rms, so its cross-section may include a change of the whole cell's reconstruction, and not be a lone defect's.", "r²SCAN": 23.77, "PBEsol": 25.45, "LAK": 22.19}, {"member": "AuAl(010)", "note": "It has one in each 160 Å². Even the face's atoms over 4.8 Å from the defect moved by 0.15 Å rms, so its cross-section may include a change of the whole cell's reconstruction, and not be a lone defect's. Its own record has a further doubt."}, {"member": "AuAl2(110)", "note": "It has one in each 153 Å². In this cell the flat bare face is reconstructed, with its outermost atoms 0.11 Å rms off the crystal's period. It may differ in another cell or when warm.", "r²SCAN": 4.69, "PBEsol": 4.48, "LAK": 4.78, "PBEsol+SOC": 5.63}, {"member": "B2-RuSi(110)", "note": "It has one in each 96 Å². Its own record has a doubt."}, {"member": "Co(0001)"}, {"member": "CoAl(110)"}, {"member": "CoSi2(111), ending in Si that lies 0.77 Å above the next layer, of Co", "note": "It has one in each 147 Å².", "r²SCAN": 8.1, "PBEsol": 7.68, "LAK": 7.95}, {"member": "Cr3Si(100), ending in Cr and Si"}, {"member": "Cu2Al3(11-20)", "note": "It has one in each 142 Å². Its own record has a doubt."}, {"member": "Cu3Al(100)", "note": "It has one in each 92 Å².", "r²SCAN": 5.15, "PBEsol": 4.99, "LAK": 5.43}, {"member": "CuAl(001), ending in Al that lies 0.22 Å above the next layer, of Al (cut 1)", "note": "It has one in each 146 Å². In this cell the flat bare face is reconstructed, with its outermost atoms 0.42 Å rms off the crystal's period. It may differ in another cell or when warm. Even the face's atoms over 4.8 Å from the defect moved by 0.28 Å rms, so its cross-section may include a change of the whole cell's reconstruction, and not be a lone defect's."}, {"member": "CuAl2(110), ending in Al that lies 1.35 Å above the next layer, of Al (cut 1)", "note": "It has one in each 163 Å².", "r²SCAN": 3.57, "PBEsol": 3.24, "LAK": 3.67}, {"member": "Ir(111)", "note": "It has one in each 102 Å².", "r²SCAN": 1.2, "PBEsol": 1.09, "LAK": 1.34, "PBEsol+SOC": 1.12}, {"member": "IrAl(110)", "note": "It has one in each 101 Å². Its own record has a doubt."}, {"member": "L12-Al3Zr(111)", "note": "It has one in each 116 Å². Its own record has a doubt."}, {"member": "Mo3Si(100), ending in Mo and Si", "note": "It has one in each 95 Å².", "r²SCAN": 4.62, "LAK": 4.54}, {"member": "Ni2Al3(11-20)", "note": "It has one in each 135 Å².", "r²SCAN": 12.52, "PBEsol": 10.38, "LAK": 13.34}, {"member": "NiAl(110)", "note": "It has one in each 93 Å².", "r²SCAN": 3.85, "PBEsol": 3.87, "LAK": 3.76}, {"member": "NiSi(010)", "note": "It has one in each 114 Å².", "r²SCAN": 7.97, "PBEsol": 7.72, "LAK": 7.86}, {"member": "NiSi2(111), ending in Si that lies 0.78 Å above the next layer, of Ni", "note": "It has one in each 151 Å².", "r²SCAN": 1.05, "PBEsol": 1.1, "LAK": 1.02}, {"member": "OsAl(110)", "note": "It has one in each 102 Å². In this cell the flat bare face is reconstructed, with its outermost atoms 0.16 Å rms off the crystal's period. It may differ in another cell or when warm.", "r²SCAN": 1.14, "PBEsol": 1.3, "LAK": 1.28, "PBEsol+SOC": 1.95}, {"member": "Pd2Si(0001), ending in Pd and Si that lies 1.75 Å above the next layer, of Pd and Si (cut 1)", "note": "It has one in each 145 Å².", "r²SCAN": 18.13, "PBEsol": 18.6, "LAK": 18.1}, {"member": "PdSi(010)", "note": "It has one in each 137 Å².", "r²SCAN": 8.7, "PBEsol": 8.78, "LAK": 8.1}, {"member": "Pt2Al3(01-12)", "note": "It has one in each 151 Å².", "r²SCAN": 4.03, "LAK": 4.0, "PBEsol+SOC": 3.97}, {"member": "Pt2Si(112)", "note": "It has one in each 137 Å².", "r²SCAN": 0.68, "LAK": 0.56}, {"member": "PtAl2(110)", "note": "It has one in each 148 Å².", "r²SCAN": 3.68, "PBEsol": 3.62, "LAK": 3.64, "PBEsol+SOC": 3.82}, {"member": "PtSi(010)", "note": "It has one in each 134 Å².", "r²SCAN": 15.6, "PBEsol": 15.71, "LAK": 15.08, "PBEsol+SOC": 14.58}, {"member": "Rh(111)", "note": "It has one in each 100 Å².", "r²SCAN": 0.78, "PBEsol": 0.79}, {"member": "Rh2Si(010)", "note": "It has one in each 80 Å². Its own record has a doubt."}, {"member": "RhAl(110)", "note": "It has one in each 100 Å². Its own record has a doubt."}, {"member": "RhSi(010)", "note": "It has one in each 141 Å².", "r²SCAN": 36.01, "PBEsol": 31.84, "LAK": 37.17}, {"member": "Ru(0001)", "note": "It has one in each 101 Å².", "r²SCAN": 2.86, "PBEsol": 2.87, "LAK": 2.86}, {"member": "Ru2Al3(110)", "note": "It has one in each 155 Å².", "r²SCAN": 26.08, "PBEsol": 24.49, "LAK": 28.07}, {"member": "RuAl(110)", "note": "It has one in each 101 Å².", "r²SCAN": 1.96, "PBEsol": 2.0, "LAK": 1.98}, {"member": "ScAl(110)", "note": "It has one in each 129 Å². In this cell the flat bare face is reconstructed, with its outermost atoms 0.30 Å rms off the crystal's period. It may differ in another cell or when warm.", "r²SCAN": 8.94, "PBEsol": 9.03}, {"member": "TiAl(111)", "note": "It has one in each 111 Å².", "r²SCAN": 0.71, "PBEsol": 0.78, "LAK": 0.86}, {"member": "TiSi2(001)", "note": "It has one in each 157 Å². In this cell the flat bare face is reconstructed, with its outermost atoms 0.16 Å rms off the crystal's period. It may differ in another cell or when warm.", "r²SCAN": 7.73, "PBEsol": 7.52, "LAK": 7.85}, {"member": "V3Si(100), ending in Si and V"}, {"member": "VSi2(0001)"}, {"member": "W(110)", "note": "It has one in each 114 Å².", "r²SCAN": 3.15, "PBEsol": 2.97, "LAK": 3.84, "PBEsol+SOC": 3.78}, {"member": "Zr3Al(111)"}]}]}